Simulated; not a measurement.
{"formula": "Cs2OsBr2F4", "space_group": "Fmmm", "property": "Bader charges", "method": {"name": "r²SCAN+rVV10, with Bader's analysis of the density", "program": "our DFT code", "known_error": "In our tests on over 100 crystals, our DFT code's and VASP's mean charges of an element differed by 0.01 e in the median, and by about 0.3 e at most, in perchlorates, where our DFT code's match a calculation with all the electrons."}, "notes": ["A Bader charge is not an oxidation state: in a salt it's usually smaller, and in an alloy it also counts how the atoms share the space.", "Our own script averages the atoms' charges, and gives any maximum of the density on a bond between two like atoms of a non-metal or metalloid to those atoms.", "The values leave out spin–orbit coupling.", "The remaining notes are on the crystal's structure and ground state.", "Without a U, the gap in r²SCAN+rVV10 of a compound with moments on an open d shell can be several times too narrow.", "The magnetic orders were compared without spin–orbit coupling, which is strong on Os, and can change which is lowest.", "r²SCAN+rVV10 can choose the wrong magnetic order, or give one to a crystal that really has none."], "caution": "The crystal's structure or ground state is in some doubt; see the notes after the results.", "structure": {"cell": {"a": 8.435, "b": 9.692, "c": 10.442}, "sites": [["Cs", "8f", 0.25, 0.25, 0.25], ["Os", "4a", 0, 0, 0], ["Br", "8g", 0.2949, 0, 0], ["F", "8h", 0, 0.1974, 0], ["F", "8i", 0, 0, 0.1901]], "relaxed_in": "r²SCAN+rVV10", "starting_structure": "a calculated one from the Alexandria database"}, "values": {"mean_charges_e": {"Cs": 0.9, "Os": 1.94, "Br": -0.47, "F": -0.7}, "mean_basin_volumes_Å3": {"Cs": 35.4, "Os": 12.9, "Br": 33.6, "F": 15.6}}, "ground_state": {"method": "r²SCAN+rVV10", "program": "our DFT code", "energy_above_hull_meV_per_atom": 27, "magnetic_order": "antiferromagnetic"}, "notes_on_the_results": {"notes": ["The remaining notes are on the crystal's structure and ground state.", "The crystal's relaxation began in space group I4/mmm with 9 atoms in the primitive cell, and didn't keep that symmetry.", "By the formula's charges, its Os has four 5d electrons, and in an octahedron spin–orbit coupling usually leaves such an ion with no moment (J = 0). So the real crystal may well have no moments on Os, and no order of them. In our tests K₂OsBr₆ and Ba₂YIrO₆ kept their moments even with the coupling, though both are really non-magnetic (Warzanowski et al., doi:10.1103/PhysRevB.108.125120, 2023; and Hammerath et al., arXiv:1707.06027, 2017)."]}, "run_times": {"this_property": ["Our DFT code, r²SCAN+rVV10 single point with Bader charges (18 atoms, 108 k-points, spin-polarised): 14 s on 16 vCPUs (AMD EPYC)."]}}